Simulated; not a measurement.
{"formula": "Co2FeGe", "space_group": "Fm-3m", "property": "relaxed structure and ground state", "method": {"name": "PBE+D3", "program": "dft", "in_general": "The crystal is relaxed with density functional theory in a plane-wave PAW code, using PBE+D3, with spin. That is PBE, a GGA functional, with the D3(BJ) correction for dispersion forces. DFT starts from a learned potential's guess (PET-MAD or PET-OMat) where that lies near the starting structure, and from the starting structure too where the guess goes far. A few collinear magnetic orders are tried wherever a moment survives, and the relaxation keeps the starting symmetry unless such an order lowers it. All this is at 0 K, for perfectly ordered crystals, without zero-point energy, spin–orbit coupling or a Hubbard U."}, "values": {"volume_Å3_per_atom": 11.44, "density_g_per_cm3": 8.94, "formation_energy_eV_per_atom": -0.202, "band_gap_eV": 0.0, "magnetic_order": "ferromagnetic", "net_spin_moment_μB_per_formula_unit": 5.55, "largest_atomic_spin_moment_μB": 2.81}, "structure": {"cell": {"a": 5.678}, "sites": [["Co", "8c", 0.25, 0.25, 0.25], ["Fe", "4a", 0, 0, 0], ["Ge", "4b", 0.5, 0.5, 0.5]], "relaxed_in": "PBE+D3", "starting_structure": "a calculated one from the Materials Project", "before_relaxation": {"space_group": "Fm-3m", "cell": {"a": 5.703}, "sites": [["Co", "8c", 0.25, 0.25, 0.25], ["Fe", "4a", 0, 0, 0], ["Ge", "4b", 0.5, 0.5, 0.5]]}}, "notes_on_the_results": {"notes": ["Relaxed Co₂FeGe: space group Fm-3m, 4 atoms in the primitive cell, 11.44 Å³ per atom, 8.94 g/cm³", "Neighbours: Co has 4 Ge at 2.46 Å, 4 Fe at 2.46 Å and 6 Co at 2.84 Å. Fe has 8 Co at 2.46 Å and 6 Ge at 2.84 Å. Ge has 8 Co at 2.46 Å and 6 Fe at 2.84 Å.", "Formation energy: −0.202 eV per atom, from ferromagnetic hcp Co (space group P6_3/mmc), ferromagnetic bcc Fe (space group Im-3m) and Ge (space group Fd-3m).", "Magnetism: ferromagnetic, with a net moment of 5.55 μB per formula unit (μ₀M = 1.412 T). The moments within atomic spheres, whose radii are about 0.4 of each atom's shortest bond and so grow with it, are Co 1.38, Fe 2.81 μB.", "This is the lowest state found from nine collinear starts. On the structure relaxed from parallel spins, rougher runs with fewer k-points give the states these energies in meV per Co or Fe atom, by the share of pairs that are opposed: parallel, 0; 1/4 of Co–Fe at 2.46 Å and 1/3 of Co–Co at 2.84 Å (1.0 μB on Co), +79; 1/4 of Co–Fe at 2.46 Å and half of Co–Co at 2.84 Å (1.0 μB on Co), +91. With each relaxed and with the full k-points, the best other state of short period lies 83 meV per Co or Fe atom higher. An order that turns over less often, as with two layers up and two down, or unevenly, as with one spin in four, lies closer to parallel spins, at +65 meV per Co or Fe atom with the full k-points, but isn't counted as the best other state. The list leaves out further states, from +131 up.", "Band gap (PBE+D3): none, so it is a metal. The density of states at the Fermi level, averaged over about 0.1 eV, is 0.79 per eV per atom. Its spin polarisation is 54%, in favour of the minority spin."]}, "run_times": {"this_calculation": ["PBE+D3 single point, 9 runs: from 3 s (4 atoms, 6×6×6 k-mesh, spin-polarised) to 15 s (16 atoms, 216 k-points, spin-polarised, light settings) on 4 vCPUs, summing to 67 s.", "PBE+D3 single point (16 atoms, 500 k-points, spin-polarised): 9 s on 16 vCPUs (AMD EPYC).", "PBE+D3 relaxation, 2 runs (4 atoms, spin-polarised): 5 s (9×9×9 k-mesh, 6 steps) and 19 s (17×17×17 k-mesh, 5 steps) on 4 vCPUs.", "PBE+D3 relaxation, 3 runs (spin-polarised): from 4 s (8 atoms, 500 k-points, 6 steps) to 11 s (16 atoms, 210 k-points, 8 steps) on 16 vCPUs (AMD EPYC), summing to 23 s.", "PBE+D3 single point, 3 runs (spin-polarised, light settings): from 4 s (4 atoms, 9×9×9 k-mesh) to 25 s (8 atoms, 432 k-points) on 4 vCPUs, summing to 35 s.", "PBE+D3 single point with band energies (4 atoms, 17×17×17 k-mesh, bands at 145 k-points, spin-polarised): 9 s on 4 vCPUs (AMD EPYC).", "s-dftd3, D3 dispersion energies at several volumes (4 atoms): 1 s on 4 vCPUs (AMD EPYC).", "Together these used 18 vCPU-minutes."]}}